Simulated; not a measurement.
{"formula": "Cu3PS4", "space_group": "Pmn2_1", "property": "an insulator's quasiparticle gap, with spin–orbit coupling", "method": {"name": "G₀W₀ with spin–orbit coupling, starting from the crystal as relaxed in r²SCAN", "program": "dft", "run_in": "G₀W₀ with spin–orbit coupling", "as_run": ["G₀W₀ from r²SCAN, by the DFT code, on the structure that r²SCAN relaxed in the DFT code, with the screening's full dependence on frequency and without phonons. Each band edge is then moved as spin–orbit coupling moves it in r²SCAN."], "by_quantity": ["band gap, least direct gap: G₀W₀ from r²SCAN, plus r²SCAN's shift by spin–orbit coupling"], "in_general": "One step of many-body perturbation theory corrects the band edges, usually r²SCAN's. With elements beyond Ni, each then moves as spin–orbit coupling moves it in r²SCAN. Excitons and phonons are left out. On 23 heavy-atom crystals it missed measured gaps by 0.2 eV on average and 0.9 at worst, mostly too wide. Beyond those, CsF's was 0.8 too narrow. Those tests extrapolated the basis, where this calculation takes the DFT code's correction for it, and their errors needn't hold where compact d or f levels form a band edge. The DFT code calculates the quasiparticle levels, and r²SCAN's with and without the coupling. Our own scripts extrapolate the first in k-points, apply the DFT code's correction for the incomplete basis, interpolate them onto the crystal's denser bands, and add the coupling's effect.", "caveats": ["No parameter was fitted to measurement, but r²SCAN is G₀W₀'s usual start here because it came nearest to measured gaps in tests, which may have included this crystal."]}, "notes": ["G₀W₀ from r²SCAN, by the DFT code, on the structure that r²SCAN relaxed in the DFT code, with the screening's full dependence on frequency and without phonons. Each band edge is then moved as spin–orbit coupling moves it in r²SCAN."], "caution": "Some of these results are doubtful; see the notes after them.", "values": {"band_gap_by_G₀W₀_plus_r²SCAN's_shift_by_spin–orbit_coupling_in_eV": 2.2, "least_direct_gap_by_G₀W₀_plus_r²SCAN's_shift_by_spin–orbit_coupling_in_eV": 2.22, "excess_of_the_least_direct_gap_over_the_band_gap_by_G₀W₀_plus_r²SCAN's_shift_by_spin–orbit_coupling_in_eV": 0.02}, "structure": {"cell": {"a": 7.22, "b": 6.291, "c": 6.038}, "sites": [["Cu", "2a", 0, 0.1514, 0], ["Cu", "4b", 0.2471, 0.3248, 0.4924], ["P", "2a", 0, 0.8256, 0.5027], ["S", "2a", 0, 0.1355, 0.6231], ["S", "2a", 0, 0.8213, 0.158], ["S", "4b", 0.2372, 0.668, 0.6183]], "relaxed_in": "r²SCAN", "starting_structure": "a measured one from the Crystallography Open Database"}, "notes_on_the_results": {"notes": ["Band gap in G₀W₀, with spin–orbit coupling: 2.20 eV, indirect, from Γ to a point near k = (0, 0, 0.4). The least direct gap is 2.22 eV, at Γ. Other k-points, in another valley or along a flat band, lie so near an edge in energy that whether the gap is direct is too close to tell. Taken at face value, the conduction band is 0.02 eV higher at Γ than at a point near k = (0, 0, 0.4). Here k is in the reciprocal axes of the conventional cell.", "Without the coupling the band gap is 2.23 eV, direct, at Γ. In r²SCAN the valence-band top lies elsewhere, at the zone-boundary point k = (0, 0.5, 0). G₀W₀ puts the band there 0.05 eV below its own top. In r²SCAN the conduction-band bottom is at a point near k = (0, 0, 0.4), where G₀W₀'s band is too near its own bottom to tell which is lower. The steps and the error that follow are of that gap.", "In r²SCAN, G₀W₀'s two edge states lie 1.45 eV apart. With bare exact exchange in place of r²SCAN's exchange and correlation they would lie 10.3 eV apart, so screening takes back 8.1 eV. The quasiparticles' weights Z are 0.72 at the top and 0.77 at the bottom.", "Convergence: 27 k-points, with the screening and the empty bands cut off at 100 eV, give an unconverged 1.88 eV between the final edge states. Extrapolating the mesh, from 8 and 27 points, changes that by +0.02 eV. The DFT code's own correction for the incomplete basis, taken from two further runs on that finer mesh, one without it and one with it and with the program's own choice of bands and screening cutoff, changes those states' separation by +0.33 eV. The numerical error is about ±0.25 eV, mostly from the basis. That error's share from the basis isn't measured for this crystal, but is taken as 40% of the correction, and at least 0.25 eV.", "The compact d levels of Cu converge very slowly with the basis in GW, so where they form a band edge, the gap rests on the DFT code's correction for that basis, and may be off by a few tenths of an eV."], "on_the_method": {"caveats": ["The compact d levels of Cu converge very slowly with the basis in GW, so where they form a band edge, the gap rests on the DFT code's correction for that basis, and may be off by a few tenths of an eV.", "The numerical error is about ±0.25 eV, mostly from the basis. That error's share from the basis isn't measured for this crystal, but is taken as 40% of the correction, and at least 0.25 eV."], "uncertainty_of_the_calculation": {"band gap": "0.25 eV"}}}, "run_times": {"this_calculation": ["G₀W₀@r²SCAN quasiparticle energies with their ground state (16 atoms, 8 k-points, 709 bands, 100 eV screening cutoff): 59 s on 4 vCPUs (AMD EPYC).", "G₀W₀@r²SCAN quasiparticle energies with their ground state (16 atoms, 3×3×3 k-mesh, 709 bands, 100 eV screening cutoff): 34 s on 16 vCPUs (AMD EPYC).", "G₀W₀@r²SCAN quasiparticle energies without the basis correction, with their ground state (16 atoms, 3×3×3 k-mesh, 709 bands, 100 eV screening cutoff): 2.4 min on 4 vCPUs (Intel Xeon).", "G₀W₀@r²SCAN quasiparticle energies with the basis correction, with their ground state (16 atoms, 3×3×3 k-mesh, 454 bands, 100 eV screening cutoff): 2.6 min on 4 vCPUs (Intel Xeon).", "r²SCAN single point with band energies, 2 runs (16 atoms, 36 k-points): 13 s (bands at 1 k-point) and 15 s (bands at 7 k-points) on 4 vCPUs (AMD EPYC).", "r²SCAN+SOC single point with band energies (16 atoms, 36 k-points, with a search for the band edges over many further k-points): 26 s on 16 vCPUs (AMD EPYC).", "Together these used 42 vCPU-minutes."]}}